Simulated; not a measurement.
{"formula": "Rb2Pu2ZrTe6", "space_group": "C2/m", "property": "electric field gradients and quadrupole couplings", "method": {"name": "r²SCAN+rVV10", "program": "dft", "known_error": "In our tests on 74 crystals, none a known magnet or with a U, 83 quadrupole couplings lay typically 10% from the measured ones, but small ones can be far off, and in four salts with nearly degenerate d orbitals Fe's Mössbauer splittings were mostly 1.6 to 3 times too large."}, "notes": ["The gradients are for atoms at rest. Vzz is the tensor's principal value of largest size. A coupling is the size of eQVzz/h, for the isotope's tabulated quadrupole moment Q (Stone, IAEA, INDC(NDS)-0833, 2021). A site's number counts its element's sites in the structure's order.", "Spin–orbit coupling is left out, which can move the gradients at and beside Pu and Te. In our tests it moved some heavy elements' by next to nothing, and Bi's in Bi₂Se₃ by over half.", "The remaining notes are on the crystal's structure and ground state.", "A partly filled 5f shell has several states in r²SCAN, and a calculation can end in one that is up to 0.1 eV per atom above the lowest, with another gap and another ranking of the magnetic orders.", "With moments on an open 5f shell, the gap in r²SCAN+rVV10 was typically one to two thirds of HSE06's in our tests, both without spin–orbit coupling, which may narrow them.", "r²SCAN+rVV10 can choose the wrong magnetic order, or give one to a crystal that really has none."], "caution": "Some of these results are doubtful; see the notes after them.", "structure": {"cell": {"a": 7.712, "b": 13.152, "c": 8.944, "beta": 107.36}, "sites": [["Rb", "4g", 0, 0.1726, 0], ["Pu", "4h", 0, 0.3321, 0.5], ["Zr", "2c", 0, 0, 0.5], ["Te", "4i", 0.2457, 0, 0.3025], ["Te", "8j", 0.2287, 0.1554, 0.7003]], "relaxed_in": "r²SCAN+rVV10", "starting_structure": "a calculated one from the Alexandria database"}, "values": {"sites": {"Rb": {"Vzz_1e21_V_per_m2": -2.98, "asymmetry": 0.21, "Vzz_axis": "at 45° to its shortest bond (to Te)", "isotope": "87Rb", "quadrupole_coupling_size_MHz": 9.61, "highest_NQR_line_MHz": 4.84}, "Pu": {"Vzz_1e21_V_per_m2": null}, "Zr": {"Vzz_1e21_V_per_m2": -1.24, "asymmetry": 0.9, "isotope": "91Zr", "quadrupole_coupling_size_MHz": 5.26, "highest_NQR_line_MHz": 1.41}, "Te1": {"Vzz_1e21_V_per_m2": 5.7, "asymmetry": 0.04}, "Te2": {"Vzz_1e21_V_per_m2": 7.18, "asymmetry": 0.58}}}, "ground_state": {"method": "r²SCAN+rVV10", "program": "dft", "energy_above_hull_meV_per_atom": 30, "magnetic_order": "antiferromagnetic"}, "notes_on_the_results": {"notes": ["In 10²¹ V/m², Vzz comes out as +9.08 (asymmetry 0.30) at Pu. That isn't given as a value, since the f shell may be partly filled, and this calculation can't be relied on for which of its orbitals are filled.", "The gradients are those of the magnetic state, whose order, uneven filling of the orbitals or slight distortion can give a site a gradient or an asymmetry that the structure's symmetry forbids. Where it makes a site's atoms differ, the largest is given. Vzz runs from +6.63 to +7.18 at Te2. An NQR line leaves out the hyperfine field of that order, which would split it.", "Where the asymmetry is near 1, Vzz's sign and axis say little.", "The remaining notes are on the crystal's structure and ground state.", "The ground state's moments on plutonium are the spins alone, without the orbital moments that spin–orbit coupling brings. The real moments on plutonium, and their order, may be quite different, or they may vanish.", "In its magnetic order, a distortion strains the crystal by up to 0.4%, which is averaged out in the structure that is given.", "The ground state's band edges weren't searched for again with spin–orbit coupling, so its gap with that may be too wide."]}, "run_times": {"this_property": ["r²SCAN+rVV10 single point with electric field gradients (22 atoms, 72 k-points, spin-polarised): 33 min on 32 vCPUs (Intel Xeon)."]}}